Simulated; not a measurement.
{"formula": "Y2CuO4", "space_group": "I4/mmm", "property": "refractive index and optical absorption", "method": {"name": "r²SCAN by independent particles, moved to HSE06's gap, without excitons, local fields, phonons or spin–orbit coupling", "program": "dft", "known_error": "We have no test on magnets, and in our tests on 54 other crystals with direct gaps over 1.2 eV, it missed the refractive index measured below the gap by 3% on average."}, "notes": ["The onsets share the error of HSE06's gap. In our tests on nine magnetic oxides of copper, HSE06's gap was always wider than the measured one, by 1.4 eV on average.", "The remaining notes are on the crystal's structure and ground state.", "r²SCAN can choose the wrong magnetic order, or give one to a crystal that really has none."], "caution": "Some of these results are doubtful; see the notes after them.", "values": {"refractive_index_at_long_wavelengths": 2.21, "electronic_permittivity": 4.86, "refractive_index_at_589_nm": 2.35, "refractive_index_at_589_nm_by_polarisation": {"across c": 2.54, "along c": 1.92}, "birefringence_at_long_wavelengths": 0.446, "birefringence_at_589_nm": 0.616, "abbe_number": 8.7, "onset_of_direct_absorption_at_1_per_μm_eV": 3.38, "onset_above_band_gap_eV": 0.8, "onset_of_direct_absorption_at_10_per_μm_eV": 3.4, "direct_absorption_at_589_nm_per_μm": 0, "efficiency_of_an_ideal_solar_cell_0.5_μm_thick_by_direct_absorption_percent": 1.4}, "structure": {"cell": {"a": 3.845, "c": 11.627}, "sites": [["Y", "4e", 0, 0, 0.3488], ["Cu", "2a", 0, 0, 0], ["O", "4c", 0, 0.5, 0], ["O", "4d", 0, 0.5, 0.25]], "relaxed_in": "r²SCAN", "starting_structure": "a calculated one from the Open Quantum Materials Database"}, "ground_state": {"method": "r²SCAN", "program": "dft", "energy_above_hull_meV_per_atom": 31, "magnetic_order": "antiferromagnetic"}, "notes_on_the_results": {"notes": ["Every transition is moved up by 2.13 eV, which makes the least direct gap 3.22 eV, as in HSE06. The band gap in HSE06 is 2.57 eV, and without phonons nothing is absorbed between the two.", "The transition across r²SCAN's least direct gap is forbidden or nearly so: its Kane energy 2|p|²/m is under 0.01 eV. No transition at that point up to 3.0 eV higher has a mean Kane energy of 1 eV.", "Some polarisation reaches 1 per μm at 3.37 eV, and at 4.30 eV all of them do, a spread of 0.93 eV. By axis, it is first reached at 3.37 eV across c and 4.30 eV along c.", "Up to 10 eV, the mean ε₂, smoothed, has peaks of 13 at 3.5 eV and 1.6 at 6.6 eV.", "Sunlight (AM1.5G) offers 5.3 mA/cm² above the band gap of 2.57 eV, of which a film 500 nm thick on a mirror, with no reflection at its front, absorbs 0.7 by direct transitions. With only the radiative loss of a perfect absorber with that gap, a film's efficiency would be 1.4%. With so indirect a gap a real film also absorbs with a phonon's help, as silicon does, and could be far more efficient. That is as uncertain as the absorption near the edge.", "The shift exceeds the gap that it corrects, so the strength of the absorption near the edge is uncertain. Where that absorption is strong, the index is uncertain too, even at long wavelengths. In a magnet one shift for all transitions is crude, and those within an ion's own shell, which colour many such crystals, are missing.", "The remaining notes are on the crystal's structure and ground state.", "Another structure of this formula, one from the Materials Project in space group Cmce, lies 11 meV per atom below the crystal.", "Without a U, the gap in r²SCAN of a compound with moments on an open d shell can be several times too narrow."]}, "run_times": {"this_property": ["HSE06 single point with band energies (14 atoms, 36 k-points, bands at 7 k-points, spin-polarised): 31 s on 16 vCPUs (AMD EPYC).", "r²SCAN single point with independent-particle optics, 2 runs (14 atoms, 256 k-points, spin-polarised): 16 s (1 k-point for the optics, 39 empty bands) and 6.1 min (60 empty bands) on 16 vCPUs (AMD EPYC).", "Together these used 1.8 vCPU-hours."]}}